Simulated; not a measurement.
{"title": "Electromigration barriers: the La adatom on reconstructed LaSi2(101)", "crystal": {"formula": "LaSi2", "structure": "ThSi2 type", "space group": "I4_1/amd (141)", "r²SCAN conventional cell's edges in Å, and its angles": [4.376, 4.376, 13.696, 90.0, 90.0, 90.0]}, "face": "A bare cut that is reconstructed in two of its own cells, with periods of 8.8 and 7.5 Å, at 0° and 73° to [010]. That is the lowest such form that was found, 0.13 J/m² under the relaxed ideal cut in r²SCAN, without spin. The learned potentials PET-MAD and PET-OMat, and our earlier runs of defects on this face, proposed such forms, and DFT relaxed the likely ones. A wider reconstruction, or another cut or composition, may be lower still. It has Si outermost. The face was chosen before that search, among relaxed ideal cuts. Of this plane's 6 cuts this was the lowest in r²SCAN, at the exact composition. Those cuts are all between whole layers. A face with only part of its top layer wasn't among them, and can be lower.", "method": "Plane-wave PAW DFT, in a periodic slab of 96 atoms, 10.1 Å thick, with its lowest layers held, about 15 Å of vacuum and a dipole correction, at the perfect crystal's lattice at 0 K, with no spin–orbit coupling or zero-point energy. The learned potential PET-MAD proposed the starting structures, and gives none of the values. Structures and vibrations are r²SCAN's, without spin, with 0.25 eV of Gaussian smearing and k-points about 0.24 Å⁻¹ apart. Energies are single points on an interpolated mesh that is twice as fine, extrapolated from 0.15 eV of smearing to none, each with a search for lower electronic and magnetic states at 0.37 Å⁻¹. PBEsol and RPBE take those structures, scaled to their own volumes of the crystal. The smooth cutoff's middle is 360 eV in r²SCAN and 360 eV in the others. The vibrations of the saddle of hop 7 were run separately, in 8 minutes on an H100, and aren't among its listed runs.", "lab_check": "This method missed its lab check. The main method differed from 11 measured barriers of a metal's own adatom, on faces of Al, Cu, Ir, Rh and W, by 22% on average (9 too high), and gave no value for 1 more. Our limit for passing is 20%. Vacancies, formation energies and compounds' faces are unchecked.", "our_tests": "In r²SCAN, on pure metals, larger slabs moved 47 defects' easiest barriers on average by 5% of their mean size (0.29 eV at most, and 8 by over 10%), their formation energies by 10% (0.22 eV, and 22), and 39 activation energies by 4% (0.28 eV, and 7). Denser k-points moved barriers and activation energies by under 1% on average, and δD's prefactor by up to twofold. Compounds' faces weren't tested so. A search can miss a lower form or route. ", "about": "As this defect travels it carries 1 La atom with it. A migration barrier is the highest saddle of the lowest route found on which the defect advances without end, over the lowest form that has the same atoms, which needn't lie on that route. How much it carries depends on its number too, so the activation energy adds its formation energy, with atoms taken from or given to the bulk. That is an effective energy at 300 °C, with the chemical potentials that the bulk's single defects set at the exact composition. δD is its number per area in equilibrium, with its vibrations' entropy, times its diffusion coefficient and an atom's volume, on a terrace with no steps or thermal expansion. Neither δD nor the activation energy is given where it forms for under 0.15 eV in this slab, since a face with so cheap a defect wouldn't stay in this form. Rates are from classical harmonic transition-state theory, with the forms in equilibrium with each other, and are poor for barriers under about 0.15 eV. All methods use r²SCAN's vibrations of all the free atoms, in which any mode under 0.6 THz counts as that, but for a saddle's unstable one. Diffusion is that of a walk on the listed hops. A hop with no prefactor of its own takes that of r²SCAN's limiting one, and a form with no vibrations of its own takes the entropy of r²SCAN's lowest. The walk's count of parallel paths can be threefold off. The temperatures stand for a working chip, an accelerated test and the hottest step in making its wiring, at zero pressure. The current's force isn't calculated here. Lengths are in Å, volumes in Å³, charges in e and moments in μB. Bader charges are rough, and are left out where the program found their basins unstable. In r²SCAN the La adatom on (101) rests at 0 K as La on Si's site and Si adatom, which is 0.77 eV lower, and its barrier counts from there.", "search": {"about": "The potential tried the extra atom's hops, alone and in exchange with a neighbour. The defect could have at most two further misplaced atoms or empty sites, within about 5 Å, and no deeper than 1.6 Å, not counting any rise of the reconstruction. That width left out its displaced neighbours. It sought no saddle over 7 eV. r²SCAN screened the likely hops by single points, and refined the lowest routes by climbing-image elastic bands.", "on the potential": {"forms": 49, "elastic bands": 806}, "in r²SCAN": {"single points": 51, "relaxations": 21, "elastic bands": 19}}, "effective formation energy of its lowest form, eV": {"r²SCAN": 1.0}, "supercell": [[4.3764, -14.378, 0.0], [10.941, 7.189, 0.0], [0.0, 0.0, 25.0]], "top layers of the clean face, in r²SCAN": {"Si": {"mean Bader charge": -0.47}}, "forms, with energies over each method's lowest": [{"form": 1, "energy, eV": {"r²SCAN": 0.0, "PBEsol": 0.0, "RPBE": 0.0}, "in r²SCAN": {"parts": [{"part": "La on Si's site", "site's depth under the top": 0.0, "neighbours": {"Si": "1 at 3.00, 2 at 3.03, 1 at 3.06, 2 at 3.11"}, "Bader charge": 1.46}, {"part": "Si adatom", "height over the top": 0.43, "straight beneath": "Si, 8.8 down", "neighbours": {"Si": "1 at 2.35, 1 at 2.37", "La": "1 at 3.04, 1 at 3.21"}, "Bader charge": -0.44}], "the parts' distances from each other, from an antisite's lattice site": [3.17], "other atoms far off any site, with that distance": [["La", 0.91]], "structure": {"elements, in order": "Si24La12Si42La19", "positions": [[4.3764, 1.552, 7.1868], [8.7528, 1.552, 7.1868], [8.7528, -10.6017, 7.8976], [8.7528, 3.7763, 7.8976], [6.5646, -9.5645, 8.229], [10.941, -9.5645, 8.229], [6.5646, -7.3402, 8.9397], [10.941, -7.3402, 8.9397], [10.941, -5.637, 7.1868], [4.3764, -12.826, 7.1868], [10.941, -3.4127, 7.8976], [4.3764, -10.6017, 7.8976], [8.7528, -2.3755, 8.229], [13.1292, -2.3755, 8.229], [8.7528, -0.1512, 8.9397], [13.1292, -0.1512, 8.9397], [2.1882, -5.637, 7.1868], [6.5646, -5.637, 7.1868], [2.1882, -3.4127, 7.8976], [6.5646, -3.4127, 7.8976], [10.941, 4.8135, 8.229], [4.3764, -2.3755, 8.229], [10.941, 7.0378, 8.9397], [4.3764, -0.1512, 8.9397], [8.7528, -7.7863, 6.5], [13.1292, -7.7863, 6.5], [6.5646, -12.3799, 9.6265], [6.5646, 1.9981, 9.6265], [10.941, -0.5973, 6.5], [4.3764, -7.7863, 6.5], [8.7528, -5.1909, 9.6265], [13.1292, -5.1909, 9.6265], [2.1882, -0.5973, 6.5], [6.5646, -0.5973, 6.5], [10.941, 1.9981, 9.6265], [4.3764, -5.1909, 9.6265], [4.3475, 0.3096, 11.3299], [8.7825, 0.3085, 11.3354], [4.3655, 2.5294, 12.0607], [8.7399, 2.5267, 12.0432], [6.5583, -10.8501, 12.4395], [6.5586, 3.5465, 12.3515], [6.5803, -8.5941, 13.0032], [10.9205, -8.5939, 12.9831], [6.445, -8.1658, 15.377], [10.9981, -8.1223, 15.3603], [8.6633, 1.251, 16.0504], [4.4451, 1.26, 16.1406], [6.5591, 2.2841, 16.2878], [10.9007, -6.856, 11.2953], [4.3922, -14.0535, 11.2996], [10.9514, -4.6317, 12.0277], [4.3877, -11.8263, 12.0221], [8.7814, -3.6627, 12.3995], [13.1448, -3.6068, 12.3342], [8.8055, -1.4203, 13.045], [13.1299, -1.3798, 12.9927], [8.6982, -0.9926, 15.4547], [13.2584, -0.9045, 15.3638], [13.0916, -7.438, 16.6454], [4.2645, -13.122, 15.9993], [11.0223, -5.8609, 15.96], [13.1241, -4.9126, 16.2284], [2.1662, -6.8467, 11.2984], [6.5961, -6.8769, 11.3032], [2.1703, -4.6298, 12.0447], [6.5892, -4.6542, 11.9977], [10.9011, 3.5203, 12.4239], [4.389, -3.6292, 12.2843], [10.941, 5.7836, 12.989], [4.3537, -1.4396, 13.0366], [10.8009, 6.1837, 15.3909], [4.3096, -0.9446, 15.4235], [4.3791, -7.3938, 16.7238], [6.4646, -5.9165, 16.0854], [2.3129, -5.8725, 16.1248], [4.4001, -4.7897, 16.1399], [4.4856, -2.6367, 17.0737], [8.7465, -9.0879, 10.6443], [8.7428, 5.3036, 10.6294], [2.1609, 0.7685, 13.8176], [6.5611, 0.7227, 13.635], [8.8364, -10.2896, 14.7786], [8.646, 4.0788, 14.81], [10.9396, -1.8761, 10.6467], [4.3809, -9.073, 10.6225], [8.7398, -6.4164, 13.816], [13.121, -6.4376, 13.5392], [11.0501, -3.0712, 14.7515], [4.3022, -10.3072, 14.786], [2.1828, -1.8828, 10.6381], [6.5757, -1.8765, 10.6203], [10.9315, 0.7776, 13.8597], [4.3854, -6.4095, 13.559], [2.1978, -3.0822, 14.7458], [6.5392, -3.13, 14.6511], [6.5307, -0.4429, 17.5404]]}}}, {"form": 2, "energy, eV": {"r²SCAN": 0.31, "PBEsol": 0.44, "RPBE": 0.28}, "in r²SCAN": {"parts": [{"part": "La on Si's site", "site's depth under the top": 0.0}, {"part": "Si adatom", "straight beneath": "no atom", "neighbours": {"Si": "2 at 2.34", "La": "1 at 2.98"}}], "the parts' distances from each other, from an antisite's lattice site": [3.19], "other atoms far off any site, with that distance": [["La", 0.89]]}}, {"form": 3, "energy, eV": {"r²SCAN": 0.37, "PBEsol": 0.51, "RPBE": 0.33}, "in r²SCAN": {"parts": [{"part": "La on Si's site", "site's depth under the top": 0.0}, {"part": "Si adatom", "height over the top": 1.32, "straight beneath": "no atom", "neighbours": {"Si": "2 at 2.35", "La": "1 at 2.97"}}], "the parts' distances from each other, from an antisite's lattice site": [3.22], "other atoms far off any site, with that distance": [["La", 0.89]]}}, {"form": 4, "energy, eV": {"r²SCAN": 0.77, "PBEsol": 0.54, "RPBE": 0.63}, "in r²SCAN": {"parts": [{"part": "La adatom", "height over the top": 0.68, "straight beneath": "no atom", "neighbours": {"Si": "2 at 2.90, 1 at 3.03, 1 at 3.06"}}]}}, {"form": 5, "energy, eV": {"r²SCAN": 0.98, "PBEsol": 0.87, "RPBE": 0.87}, "in r²SCAN": {"parts": [{"part": "La adatom", "height over the top": 0.72, "straight beneath": "no atom", "neighbours": {"Si": "1 at 2.92, 2 at 2.96, 1 at 3.13, 1 at 3.42"}}], "other atoms far off any site, with that distance": [["Si", 0.98]]}}, {"form": 6, "energy, eV": {"PBEsol": 1.37, "RPBE": 1.19}, "in r²SCAN": {"parts": [{"part": "La adatom", "height over the top": 1.42, "straight beneath": "no atom", "neighbours": {"Si": "1 at 2.77, 1 at 2.79, 1 at 2.90, 1 at 3.02"}}], "other atoms far off any site, with that distance": [["Si", 0.95]]}}, {"form": 7, "energy, eV": {"r²SCAN": 1.45, "PBEsol": 1.28, "RPBE": 1.3}, "in r²SCAN": {"parts": [{"part": "La adatom", "height over the top": 1.09, "straight beneath": "Si, 4.9 down", "neighbours": {"Si": "1 at 2.76, 1 at 2.95, 1 at 3.17, 1 at 3.25"}}]}}, {"form": 8, "energy, eV": {"r²SCAN": 1.87, "PBEsol": 1.53, "RPBE": 1.68}, "in r²SCAN": {"parts": [{"part": "La adatom", "height over the top": 0.57, "straight beneath": "no atom", "neighbours": {"Si": "1 at 2.93, 1 at 2.98, 1 at 3.45", "La": "1 at 3.62, 1 at 3.72"}, "moment": 0.39}]}}, {"form": 9, "energy, eV": {"r²SCAN": 1.97, "PBEsol": 1.66, "RPBE": 1.78}, "in r²SCAN": {"parts": [{"part": "La adatom", "height over the top": 0.56, "straight beneath": "Si, 4.9 down", "neighbours": {"Si": "1 at 3.00, 1 at 3.19, 1 at 3.25, 1 at 3.37", "La": "1 at 3.47, 1 at 3.78"}}], "other atoms far off any site, with that distance": [["Si", 0.74]]}}], "hops, with energies likewise": [{"hop": 1, "from form": 5, "to form": 4, "moves": ["Si goes 1.05 Å, from off the sites to Si's site"], "saddle, eV": {"PBEsol": 0.85, "RPBE": 0.86}}, {"hop": 2, "from form": 3, "to form": 2, "moves": ["Si goes 3.12 Å"], "saddle, eV": {"r²SCAN": 1.53, "PBEsol": 1.53}}, {"hop": 3, "from form": 6, "to form": 3, "moves": ["Si goes 2.79 Å", "La goes 1.79 Å"], "saddle, eV": {"r²SCAN": 1.62, "PBEsol": 1.68, "RPBE": 1.44}}, {"hop": 4, "from form": 7, "to form": 2, "moves": ["Si goes 2.98 Å, from Si's site to off the sites", "La goes 2.48 Å"], "saddle, eV": {"r²SCAN": 1.79, "PBEsol": 1.67, "RPBE": 1.61}}, {"hop": 5, "from form": 7, "to form": 4, "moves": ["La goes 2.95 Å"], "saddle, eV": {"r²SCAN": 1.82, "PBEsol": 1.57, "RPBE": 1.66}}, {"hop": 6, "from form": 9, "to form": 8, "moves": ["Si goes 0.62 Å"], "saddle, eV": {"r²SCAN": 1.97, "PBEsol": 1.63, "RPBE": 1.77}}, {"hop": 7, "from form": 4, "to form": 8, "moves": ["La goes 3.06 Å"], "saddle, eV": {"r²SCAN": 2.01, "PBEsol": 1.8, "RPBE": 1.78}, "r²SCAN Vineyard prefactor from form 1, THz": 49.0}, {"hop": 8, "from form": 4, "to form": 6, "moves": ["La goes 2.86 Å"], "saddle, eV": {"r²SCAN": 2.09, "PBEsol": 1.91, "RPBE": 1.88}, "r²SCAN Vineyard prefactor from form 1, THz": 240.0}, {"hop": 9, "from form": 7, "to form": 8, "moves": ["La goes 4.79 Å"], "saddle, eV": {"r²SCAN": 2.11, "PBEsol": 1.8, "RPBE": 1.94}, "r²SCAN Vineyard prefactor from form 1, THz": 330.0}], "directions": {"along [010]": {"the hops in one period of r²SCAN's route, each in some orientation and sense": [8, 3, 2, 4, 5], "limiting hop": {"r²SCAN": 8, "PBEsol": 7, "RPBE": 8}, "migration barrier, eV": {"r²SCAN": 2.09, "PBEsol": 1.8, "RPBE": 1.88, "spread": "0.29 eV, or 15% of their mean size"}, "form 1 isn't on this route, whose barrier from its own lowest form is, in eV": {"r²SCAN": 1.78, "PBEsol": 1.47, "RPBE": 1.6}, "each method's limiting saddle over the plain La adatom on (101), eV": {"r²SCAN": 1.32, "PBEsol": 1.26, "RPBE": 1.25}, "activation energy, with its formation, eV": {"r²SCAN": 3.09, "PBEsol": 3.13, "RPBE": 2.85, "spread": "0.28 eV, or 9% of their mean size"}, "rates": {"r²SCAN unstable mode, i THz": 1.9, "r²SCAN Vineyard prefactor from form 1, in the fixed cell, THz": 240.0, "modes too soft to be harmonic, which count as 0.6 THz, with a slightly unstable one negative": [0.3], "prefactor in a method with another limiting hop or lowest form, from r²SCAN's vibrations of those, as used, THz": {"PBEsol": 49.0}, "log10 of the passages over one such saddle each way, per second, over the number of defects in the lowest form": {"100 °C": {"r²SCAN": -13.9, "PBEsol": -10.6, "RPBE": -11.0, "spread": 3.3}, "300 °C": {"r²SCAN": -4.0, "PBEsol": -2.1, "RPBE": -2.1, "spread": 1.9}, "400 °C": {"r²SCAN": -1.3, "PBEsol": 0.2, "RPBE": 0.3, "spread": 1.6}}}, "log10 of the defect's own diffusion coefficient at 300 °C, in cm²/s": {"r²SCAN": -18.0, "PBEsol": -16.2, "RPBE": -16.2}, "log10 of δD, in cm³/s": {"100 °C": {"r²SCAN": -49.9, "PBEsol": -50.3, "RPBE": -46.7, "spread": 3.6}, "300 °C": {"r²SCAN": -35.3, "PBEsol": -35.5, "RPBE": -33.2, "spread": 2.3}, "400 °C": {"r²SCAN": -31.3, "PBEsol": -31.3, "RPBE": -29.5, "spread": 1.8}}, "limiting saddle, in r²SCAN": {"moving atoms": [{"element": "La", "off the straight line": 0.12, "neighbours": {"Si": "1 at 2.72, 1 at 2.80, 1 at 3.20"}, "Bader charge": 1.32}], "structure": {"elements, in order": "Si24La12Si42La19", "positions": [[4.3764, 1.552, 7.1868], [8.7528, 1.552, 7.1868], [8.7528, -10.6017, 7.8976], [8.7528, 3.7763, 7.8976], [6.5646, -9.5645, 8.229], [10.941, -9.5645, 8.229], [6.5646, -7.3402, 8.9397], [10.941, -7.3402, 8.9397], [10.941, -5.637, 7.1868], [4.3764, -12.826, 7.1868], [10.941, -3.4127, 7.8976], [4.3764, -10.6017, 7.8976], [8.7528, -2.3755, 8.229], [13.1292, -2.3755, 8.229], [8.7528, -0.1512, 8.9397], [13.1292, -0.1512, 8.9397], [2.1882, -5.637, 7.1868], [6.5646, -5.637, 7.1868], [2.1882, -3.4127, 7.8976], [6.5646, -3.4127, 7.8976], [10.941, 4.8135, 8.229], [4.3764, -2.3755, 8.229], [10.941, 7.0378, 8.9397], [4.3764, -0.1512, 8.9397], [8.7528, -7.7863, 6.5], [13.1292, -7.7863, 6.5], [6.5646, -12.3799, 9.6265], [6.5646, 1.9981, 9.6265], [10.941, -0.5973, 6.5], [4.3764, -7.7863, 6.5], [8.7528, -5.1909, 9.6265], [13.1292, -5.1909, 9.6265], [2.1882, -0.5973, 6.5], [6.5646, -0.5973, 6.5], [10.941, 1.9981, 9.6265], [4.3764, -5.1909, 9.6265], [4.3335, 0.3161, 11.3223], [8.766, 0.3208, 11.3084], [4.3718, 2.5435, 12.0497], [8.7617, 2.5623, 11.9861], [6.5608, -10.867, 12.4579], [6.572, 3.5596, 12.3384], [6.5689, -8.6152, 13.0281], [10.9135, -8.5919, 12.9939], [6.4539, -8.2276, 15.4274], [11.0059, -8.141, 15.3935], [8.7554, 1.3091, 15.6628], [6.5363, -0.2702, 16.6905], [4.5122, 1.3008, 16.0692], [6.6894, 2.1841, 16.4945], [10.9014, -6.8635, 11.3027], [4.4077, -14.0575, 11.3107], [10.9337, -4.6411, 12.0243], [4.3963, -11.8413, 12.0456], [8.7261, -3.708, 12.4116], [13.1469, -3.6444, 12.3315], [8.7667, -1.4612, 12.9869], [13.1276, -1.4248, 12.9964], [8.6692, -1.0432, 15.3181], [13.1378, -0.9718, 15.4178], [13.1241, -7.4731, 16.6426], [4.2675, -13.1359, 16.0056], [10.9992, -5.8751, 15.9674], [13.1123, -4.9493, 16.2624], [2.1738, -6.8643, 11.293], [6.5864, -6.8849, 11.3212], [2.191, -4.632, 12.0192], [6.5476, -4.6619, 12.0377], [10.9345, 3.5317, 12.4138], [4.3803, -3.6238, 12.3432], [10.9736, 5.7799, 13.0004], [4.3719, -1.41, 13.0447], [10.8623, 6.1635, 15.4046], [4.4531, -0.9645, 15.5392], [4.3238, -7.4876, 16.6707], [6.4375, -5.95, 15.9939], [2.173, -5.9104, 16.0761], [4.3313, -4.9743, 16.3005], [8.7439, -9.0842, 10.6495], [8.7534, 5.3157, 10.6255], [2.2118, 0.7538, 13.8598], [6.5516, 0.753, 13.5834], [8.8461, -10.3073, 14.7764], [10.9386, -1.8917, 10.6303], [4.384, -9.0808, 10.6408], [8.7228, -6.4355, 13.8283], [13.1277, -6.4518, 13.553], [11.0272, -3.1193, 14.7114], [4.2766, -10.3128, 14.827], [2.1896, -1.885, 10.6406], [6.563, -1.8872, 10.6434], [10.9723, 0.7523, 13.6893], [4.34, -6.4552, 13.5833], [2.2678, -3.1087, 14.7538], [6.4541, -3.1501, 14.7918], [9.5245, -0.1403, 17.8301], [8.6802, 4.1254, 14.7246]]}}}, "across [010]": {"the hops in one period of r²SCAN's route, each in some orientation and sense": [9, 7, 5], "limiting hop": {"r²SCAN": 9, "PBEsol": 7, "RPBE": 9}, "migration barrier, eV": {"r²SCAN": 2.11, "PBEsol": 1.8, "RPBE": 1.94, "spread": "0.31 eV, or 16% of their mean size"}, "form 1 isn't on this route, whose barrier from its own lowest form is, in eV": {"r²SCAN": 1.34, "PBEsol": 1.26, "RPBE": 1.31}, "activation energy, with its formation, eV": {"r²SCAN": 3.11, "PBEsol": 3.13, "RPBE": 2.92, "spread": "0.21 eV, or 7% of their mean size"}, "rates": {"r²SCAN unstable mode, i THz": 0.9, "r²SCAN Vineyard prefactor from form 1, in the fixed cell, THz": 330.0, "prefactor in a method with another limiting hop or lowest form, from r²SCAN's vibrations of those, as used, THz": {"PBEsol": 49.0}, "log10 of the passages over one such saddle each way, per second, over the number of defects in the lowest form": {"100 °C": {"r²SCAN": -14.0, "PBEsol": -10.6, "RPBE": -11.7, "spread": 3.4}, "300 °C": {"r²SCAN": -4.0, "PBEsol": -2.1, "RPBE": -2.6, "spread": 1.9}, "400 °C": {"r²SCAN": -1.3, "PBEsol": 0.2, "RPBE": 0.0, "spread": 1.5}}}, "log10 of the defect's own diffusion coefficient at 300 °C, in cm²/s": {"r²SCAN": -18.6, "PBEsol": -16.5, "RPBE": -17.0}, "log10 of δD, in cm³/s": {"100 °C": {"r²SCAN": -50.4, "PBEsol": -50.3, "RPBE": -47.7, "spread": 2.7}, "300 °C": {"r²SCAN": -35.9, "PBEsol": -35.8, "RPBE": -34.0, "spread": 1.9}, "400 °C": {"r²SCAN": -31.9, "PBEsol": -31.7, "RPBE": -30.2, "spread": 1.7}}, "limiting saddle, in r²SCAN": {"moving atoms": [{"element": "La", "off the straight line": 0.12, "neighbours": {"Si": "1 at 2.94, 1 at 3.22, 1 at 3.26, 1 at 3.32", "La": "1 at 3.25"}, "Bader charge": 1.3, "moment": 0.51}], "structure": {"elements, in order": "Si24La12Si42La19", "positions": [[4.3764, 1.552, 7.1868], [8.7528, 1.552, 7.1868], [8.7528, -10.6017, 7.8976], [8.7528, 3.7763, 7.8976], [6.5646, -9.5645, 8.229], [10.941, -9.5645, 8.229], [6.5646, -7.3402, 8.9397], [10.941, -7.3402, 8.9397], [10.941, -5.637, 7.1868], [4.3764, -12.826, 7.1868], [10.941, -3.4127, 7.8976], [4.3764, -10.6017, 7.8976], [8.7528, -2.3755, 8.229], [13.1292, -2.3755, 8.229], [8.7528, -0.1512, 8.9397], [13.1292, -0.1512, 8.9397], [2.1882, -5.637, 7.1868], [6.5646, -5.637, 7.1868], [2.1882, -3.4127, 7.8976], [6.5646, -3.4127, 7.8976], [10.941, 4.8135, 8.229], [4.3764, -2.3755, 8.229], [10.941, 7.0378, 8.9397], [4.3764, -0.1512, 8.9397], [8.7528, -7.7863, 6.5], [13.1292, -7.7863, 6.5], [6.5646, -12.3799, 9.6265], [6.5646, 1.9981, 9.6265], [10.941, -0.5973, 6.5], [4.3764, -7.7863, 6.5], [8.7528, -5.1909, 9.6265], [13.1292, -5.1909, 9.6265], [2.1882, -0.5973, 6.5], [6.5646, -0.5973, 6.5], [10.941, 1.9981, 9.6265], [4.3764, -5.1909, 9.6265], [4.3589, 0.3263, 11.317], [8.783, 0.2874, 11.3035], [4.3458, 2.5495, 12.0312], [8.7655, 2.5235, 11.9344], [6.5419, -10.8672, 12.4612], [6.5247, 3.5813, 12.2516], [6.5503, -8.6055, 13.0087], [10.8554, -8.5669, 12.9373], [6.4423, -8.2254, 15.4097], [10.9743, -8.1787, 15.3337], [6.5265, -0.182, 16.7332], [8.7879, 1.3455, 16.0133], [4.5422, 1.3698, 16.0437], [6.6982, 2.3707, 16.421], [10.8989, -6.8361, 11.2902], [4.4084, -14.0777, 11.337], [10.9316, -4.6336, 12.0677], [4.3843, -11.8553, 12.0587], [8.7421, -3.6506, 12.4696], [13.1438, -3.6486, 12.3696], [8.783, -1.3938, 13.0417], [13.1098, -1.4158, 13.0081], [8.6882, -0.9471, 15.4451], [13.1957, -0.9487, 15.3992], [13.0505, -7.6254, 16.6338], [4.245, -13.2778, 16.0862], [10.9804, -5.9528, 16.0583], [13.1145, -5.0361, 16.3198], [2.1603, -6.8639, 11.3009], [6.583, -6.8623, 11.3185], [2.2102, -4.6338, 12.0221], [6.5727, -4.6363, 12.0546], [10.9616, 3.5239, 12.336], [4.4006, -3.6071, 12.3519], [10.9803, 5.7427, 13.0543], [4.4195, -1.3791, 13.029], [10.8423, 5.9921, 15.5292], [4.4648, -0.8867, 15.4471], [4.3513, -7.4627, 16.6638], [6.4337, -5.9488, 16.003], [2.2327, -5.8665, 16.0308], [4.3569, -4.9254, 16.2696], [8.7236, -9.0707, 10.6295], [8.7554, 5.3151, 10.6189], [2.1959, 0.7465, 13.8568], [6.6067, 0.8152, 13.608], [8.8096, -10.282, 14.7253], [8.5989, 4.108, 14.4044], [10.9395, -1.9012, 10.6486], [4.3728, -9.0805, 10.6459], [8.7062, -6.4152, 13.8436], [13.1221, -6.4787, 13.5824], [11.0313, -3.13, 14.7942], [4.2665, -10.3653, 14.8649], [2.2016, -1.8765, 10.6442], [6.5773, -1.8859, 10.6415], [10.9668, 0.7995, 13.7749], [4.3565, -6.4423, 13.5684], [2.3025, -3.1005, 14.7326], [6.4934, -3.0917, 14.8442], [9.5039, 3.7716, 17.5105]]}}}}, "for reference, copper's adatom on (111), calculated alike": {"migration barrier, eV": {"r²SCAN": 0.05, "PBEsol": 0.05, "RPBE": 0.05}, "activation energy, with its formation, eV": {"r²SCAN": 0.94, "PBEsol": 0.99, "RPBE": 0.75}}, "doubts": ["Some of these results are doubtful; see the notes after them."], "notes_on_the_results": {"doubts": ["The potential's search left paths untried or unsettled that might be lower.", "The search found other magnetic states, lower by up to 0.05 eV in r²SCAN. Their energies are used, but their structures weren't relaxed again. r²SCAN tends to overstate metals' magnetism.", "In r²SCAN the Si adatom on (101) forms for under 0.15 eV, so in equilibrium this face wouldn't stay in this form."]}, "run_times": ["r²SCAN relaxation of the crystal, and its stresses in each functional, in the DFT code (6 atoms): 198 s on 16 vCPUs (AMD EPYC).", "r²SCAN relaxation of the clean face in the DFT code (32 atoms): 76 s on 16 vCPUs (Intel Xeon).", "r²SCAN relaxation, 25 runs (96 to 97 atoms): 9 to 20 s each on one H100.", "r²SCAN single point, with a search for lower electronic states, in the DFT code, 19 runs (96 to 97 atoms): 19 to 40 s each on one H100.", "PBEsol single point, with a search for lower electronic states, in the DFT code, 19 runs (96 to 97 atoms): 14 to 22 s each on one H100.", "RPBE single point, with a search for lower electronic states, in the DFT code, 19 runs (96 to 97 atoms): 14 to 26 s each on one H100.", "r²SCAN vibrations in the DFT code (96 atoms): 155 s on one H100.", "search for forms and paths on a learned potential (97 atoms): 3,729 s on 16 vCPUs (Intel Xeon).", "r²SCAN single points on proposed structures in the DFT code, 11 runs (97 atoms): 8 to 20 s each on one H100.", "r²SCAN climbing-image elastic band in the DFT code, 23 runs (97 atoms): 25 to 56 s each on one H100.", "r²SCAN vibrations, for some of the atoms, in the DFT code, 12 runs (97 atoms): 117 to 137 s each on one H100.", "search for forms and paths on a learned potential (97 atoms): 2,384 s on 32 vCPUs (Intel Xeon 6975P-C)."]}